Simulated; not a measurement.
{"formula": "GaAs", "space_group": "F-43m", "property": "point defect", "of": {"defect": "interstitial B"}, "method": {"name": "HSE06 supercell at one k-point, with the atoms relaxed from where r²SCAN left them after a search in PBEsol, and corrected for its size, with r²SCAN's changes of energy in a larger supercell of 128 atoms", "program": "VASP 6.6.1, with our DFT code for the band gap and the permittivities, and pydefect 0.10.1 for the correction", "known_error": "This sort of defect wasn't checked systematically, but donors' levels deeper than 0.1 eV were 0.3 eV from measured ones on average, and anion vacancies' 0.5 eV; those tests had no larger supercell and no relaxation in the hybrid. This method failed a later check on impurities of many sorts, though it would have passed without the cases in Ge. It missed 11 of 52 measured levels, and we allowed at most a fifth. With each missed one put at a band edge, it was off by 17% of the gap on average, and a guess of mid-gap by 24%. That leaves out 54 more, which it hadn't settled or hadn't been run for. Of the 33 in hosts other than Ge it missed 2, and was off by 9%, against that guess's 24%."}, "notes": ["VASP then relaxed the perfect cell and eight of the defect's structures in HSE06, on the same lattice. The perfect cell's atoms hardly moved. The valence-band top is the perfect cell's highest level, moved by r²SCAN's step from its k-point to the true top, and the gap of 1.4 eV is HSE06's by our DFT code."], "caution": "Some of these results are doubtful; see the notes after them.", "values": {"host_band_gap_eV": 1.35}, "structure": {"cell": {"a": 5.666}, "sites": [["Ga", "4a", 0, 0, 0], ["As", "4c", 0.25, 0.25, 0.25]], "relaxed_in": "r²SCAN", "starting_structure": "a measured one from the Crystallography Open Database"}, "ground_state": {"method": "r²SCAN", "program": "our DFT code", "energy_above_hull_meV_per_atom": 0, "magnetic_order": "none"}, "notes_on_the_results": {"notes": ["Charges from +3 to −3 were calculated, in a supercell of 54 atoms whose images lie 12.0 Å apart. There, at one mean-value k-point, away from Γ, VASP relaxed 19 defect structures with PBEsol, and then, with r²SCAN, the best at each charge that the defect held. A relaxation stops, often at its first step in the second functional, once it is predicted to gain under 4 meV more in the first or 8 meV in the second, and that gain is counted. One that runs out of steps may have up to 50 meV left. The size correction (after Kumagai and Oba) uses a static permittivity of 13.6.", "The study in r²SCAN has these doubts. At a charge of +3, but for the move of the valence-band top to HSE06's, holes are bound hardly more deeply than in the perfect crystal, if at all, and may lie on the host. So that charge isn't counted. Whether a charge more positive than +1 is stable isn't known, since that turns on an energy that this method can't give. The hybrid started only from its structures, so a level beside a charge of +3 isn't settled here either.", "At a charge of −1 the relaxation missed a lower structure, that of the next charge, so its levels aren't settled.", "With r²SCAN, VASP also relaxed the states that are stable or nearly so in a larger supercell, of 128 atoms whose images lie 16.0 Å apart, and corrected them likewise. That changed their energies by −0.30 eV at +3, +0.05 eV at +2, +0.06 eV at +1, +0.10 eV at 0, −1.08 eV at −1 and +0.01 eV at −2. In the larger cell the electron gains nothing by trapping itself. HSE06 wasn't run in that cell, and its energies at those charges are given the same changes. A still larger cell might move a level by up to as much again, either way.", "As the Fermi level rises through the gap, the defect's charge seems to go from +3 to +1, then −1. (+3/+1) isn't settled, and came out 0.20 eV above the valence-band top and 1.15 eV below the conduction-band bottom. It takes more than one electron at once, but there the charge +2 lies 0.04 eV higher, so near that a negative U isn't shown. (+1/−1) isn't settled, and came out 0.80 eV above the valence-band top and 0.55 eV below the conduction-band bottom. It takes more than one electron at once (negative U), and there the charge 0 lies 0.39 eV higher.", "Counting from the valence-band top, the study from r²SCAN's energies, in the same gap, has (+3/+1) at 0.03 eV; (+1/−1) at 0.65 eV. Not all of that study's levels are settled.", "At a charge of +3, it has 3 As at 2.07 to 2.16 Å. At a charge of +1, it has 3 As at 2.17 to 2.30 Å. At a charge of −1, it has 1 As at 2.01 Å and 3 Ga at 2.18 to 2.42 Å, and 2 Ga atoms have moved 0.6 to 0.8 Å towards it.", "The defect's own relaxation in HSE06 gained 0.01 eV at +3, 0.01 eV at +2, 0.00 eV at +1, 0.01 eV at 0, 0.01 eV at −1, 0.01 eV at −2 and 0.01 eV at −3.", "The following capture's numbers are only for information, and aren't settled, since one of its two states isn't counted as stable. At a charge of 0 the defect can capture an electron from the conduction-band bottom, which frees 0.95 eV. Its luminescence isn't settled, since with the atoms held the charge of −1 came out below its relaxed state, so these numbers are only for information. The relaxation is −0.29 eV within the cell, and −0.24 eV with the correction for its size, which would put the emission's peak at 1.18 eV. This capture is at the level (0/−1), 0.40 eV above the valence-band top and 0.95 eV below the conduction-band bottom. That isn't among the levels above, since the state at a charge of 0 misses being stable by 0.39 eV where it comes nearest. In that state, with one unpaired electron and 36% of the atoms' spin on one B, it has 4 Ga at 2.18 to 2.61 Å and 3 As at 2.25 to 2.29 Å, and one Ga atom has moved 1.2 Å towards it.", "That near the valence-band top, and at so high a charge, (+3/+1) may not lie in the gap at all, given the error of the correction for the cell's size.", "Each charge's spin was chosen at a k-point that splits degenerate levels, and in PBEsol unless another came close there, so a higher one may be the true one. At a charge of −1 the larger supercell changed the energy by far more than is usual, so the two cells may have relaxed to different structures, and the energies and levels there are less sure. Only the nearest neighbours are listed, so longer bonds may be left out.", "This defect has settled charges or levels only in r²SCAN, so no other functional confirms them. The defect wasn't calculated in DD-RSH-CAM.", "Across a series of dopants between the atoms in this crystal, r²SCAN, HSE06 and DD-RSH-CAM mostly agree on the trend of the levels that all three give as values. Among 16 dopants, 66 pairs of those levels have the same charges and lie at least 5% of the gap apart in some functional, and all three put 65 of these pairs in the same order. That leaves out any level that one of them doesn't settle, on which they may agree less. On whether a dopant can turn positive, negative, both or neither anywhere in the gap, they agree for 18 of the 18 whose stable charges all three give.", "The remaining notes are on the crystal's structure and ground state.", "At its size, the gap in r²SCAN is typically 20 to 40% too narrow, by our tests, and can be under half the real one."]}, "run_times": {"this_property": ["Our DFT code, r²SCAN single point (2 atoms, 6×6×6 k-mesh): 3 s on 4 vCPUs (AMD EPYC).", "Our DFT code, HSE06 single point with band energies (2 atoms, 7×7×7 k-mesh, bands at 1 k-point): 8 s on 16 vCPUs (AMD EPYC).", "Our DFT code, r²SCAN single point with band energies (2 atoms, 7×7×7 k-mesh, bands at 4 k-points): 4 s on 4 vCPUs (AMD EPYC).", "Our DFT code, r²SCAN DFPT Γ-point phonons, permittivity and Born charges with their ground state (2 atoms, 8×8×8 k-mesh, further k-points of its own for the field's response): 16 s on 4 vCPUs (Intel Xeon).", "pydefect, finite-size charge corrections, 43 runs: 2 to 4 s each on 4 vCPUs, summing to 92 s.", "Its runs, timed or not, include those on the perfect crystal, and the semilocal search for the defect's structures."]}}